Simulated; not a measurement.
{"formula": "C3H8ON2", "space_group": "Fdd2", "property": "second-order optical susceptibility", "method": {"name": "r²SCAN perturbation theory to third order, for the electrons at low frequency with the ions held, on the structure from r²SCAN+rVV10", "program": "The DFT code, with our own scripts for the figures over directions", "known_error": "In our tests on 17 crystals with gaps over 1.5 eV in r²SCAN, a main entry was typically 15% from the one measured with infrared light and at worst 3 times it, in NaNO₂, and small entries were far rougher."}, "notes": ["The response has local fields but no excitons, and keeps r²SCAN's own gap, which is about 4.9 eV on its k-mesh, though a mesh can miss the band edges.", "d is half of χ⁽²⁾, in Voigt's notation with x, y and z along a, b and c. Symmetry, and Kleinman's at low frequency, gives the entries that aren't listed, and all change sign in the inverted crystal.", "A powder's d is Kurtz and Perry's root mean square over orientations, which ignores phase matching. The largest d is a size, without its sign.", "The groups that contain hydrogen are held in one orientation here. In a real crystal such groups often turn or are disordered, which can average their share of the effect away.", "A direction in square brackets is a lattice vector's.", "The remaining notes are on the crystal's structure and ground state.", "In a crystal of molecules, the gap in r²SCAN+rVV10 was typically 35 to 45% narrower than by G₀W₀ in our tests."], "values": {"powder_d_pm_per_V": 1.18, "largest_d_with_pump_and_harmonic_polarised_alike_pm_per_V": 1.56, "light_polarised_for_that_d": "along [102]", "d_pm_per_V": {"d31": 1.2, "d32": 0.93, "d33": 0.74}, "refractive_indices_for_light_polarised": {"along a": 1.553, "along b": 1.491, "along c": 1.557}, "miller_ratio_pm_per_V": 0.477}, "structure": {"cell": {"a": 11.108, "b": 18.712, "c": 4.535}, "sites": [["C", "8a", 0, 0, 0], ["C", "16b", 0.0701, 0.1755, 0.2701], ["H", "16b", -0.0005, 0.1639, 0.4302], ["H", "16b", 0.0288, 0.2025, 0.0825], ["H", "16b", 0.0807, 0.4698, 0.8811], ["H", "16b", 0.1083, 0.1248, 0.1943], ["O", "8a", 0, 0, 0.7248], ["N", "16b", 0.0911, 0.4709, 0.6584]], "relaxed_in": "r²SCAN+rVV10", "starting_structure": "a measured one from the Crystallography Open Database"}, "ground_state": {"method": "r²SCAN+rVV10", "program": "dft", "energy_above_hull_meV_per_atom": 96, "magnetic_order": "none"}, "notes_on_the_results": {"notes": ["Miller's ratio is the powder's d over the cube of the mean linear susceptibility. The run bounds its own numerical error at 0.01 pm/V in an entry of d.", "The tests that give the known error had no molecular crystal.", "The remaining notes are on the crystal's structure and ground state.", "Its volume ends 8% smaller than in the measured structure from which it began. The calculation leaves out thermal and zero-point expansion.", "Another structure of this formula, one from the Materials Project in space group P2_1/c, made of separate C₃H₈ON₂ molecules whose atoms are bonded differently, lies 8 meV per atom below the crystal."]}, "run_times": {"this_property": ["r²SCAN DFPT Raman tensors and χ⁽²⁾ with their ground state (28 atoms, 24 k-points, 64-point k-mesh for the field's response in a reduced basis): 6.5 min on 16 vCPUs (AMD EPYC)."]}}